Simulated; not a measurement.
{"series": "A radical breaks one of a surface atom's bonds (the surface: amorphous SiO₂ with 4.1 F per nm²; the site: 1; the bond: to *O (a back bond); the atom's end groups: F₃; the atom's bonds to the solid: 1; the atom that the radical attacks: its neighbour; the earlier steps: 2 × HF)", "what_changes": "the etchant", "about": "These values are gathered from the members' own records, and the series may have further members that aren't given here. A pair of members is compared in the methods that have both. The methods disagree on it if two put it in opposite orders, each by more than any stated margin, and it's otherwise too close to tell if one is within that margin. Signs are counted likewise. A percentage is null where the mean size is within the margin. Agreement between methods doesn't show that they're right.", "quantities": [{"quantity": "the adsorption energy, in eV", "methods_and_checks": ["Plane-wave PAW DFT on slabs in the DFT code, with no zero-point terms. A learned potential proposed the structures, r²SCAN+rVV10 converged them, and any other method is a single point on those. For five abstractions of H from silanes and germane by H or Br atoms in the gas, whose measured activation energies are 0.03 to 0.22 eV, r²SCAN+rVV10 and HSE06-D3(BJ) gave no barrier, and CCSD(T) on r²SCAN+rVV10's paths was 67% too low, so all missed our mark. The highest step of one atom's removal didn't predict the measured activation energies of eight whole etches of Si and SiO₂, and missed our mark. Three of those, all by halogens or their atoms, had a stage for which no path to a stable product was found, and the other five were off by 0.8 eV on average (about 80%). RPBE has no dispersion term, so can put a state that dispersion binds, as it does a large adsorbed molecule, far too high. The methods' agreement is therefore also counted without it."], "members": [{"member": "CF₃", "note": "Its own record lists a doubt.", "r²SCAN+rVV10": -0.28, "HSE06-D3(BJ)": -0.18, "rev-vdW-DF2": -0.18, "RPBE": 0.23, "ωB97M-V": -0.25}, {"member": "H", "note": "Its own record lists a doubt.", "r²SCAN+rVV10": -0.09, "HSE06-D3(BJ)": -0.05, "rev-vdW-DF2": -0.09, "RPBE": 0.07, "ωB97M-V": 0.02}], "agreement": {"margin": 0.03, "all methods but RPBE": {"on_each_member's_sign": {"agree": 1, "disagree": 0, "too_close_to_tell": 1}, "on_each_pair's_order": {"agree": 1, "disagree": 0}}, "all methods": {"on_each_member's_sign": {"agree": 0, "disagree": 2}, "on_each_pair's_order": {"agree": 0, "disagree": 1}}, "HSE06-D3(BJ) against r²SCAN+rVV10": {"on_each_member's_sign": {"agree": 2, "disagree": 0}, "on_each_pair's_order": {"agree": 1, "disagree": 0}, "mean_difference": 0.07, "mean_absolute_difference_as_percent_of_the_mean_size": 37.8, "mean_absolute_difference_in_changes_between_members_as_percent_of_their_mean_size": 31.6}, "rev-vdW-DF2 against r²SCAN+rVV10": {"on_each_member's_sign": {"agree": 2, "disagree": 0}, "on_each_pair's_order": {"agree": 1, "disagree": 0}, "mean_difference": 0.05, "mean_absolute_difference_as_percent_of_the_mean_size": 27.0, "mean_absolute_difference_in_changes_between_members_as_percent_of_their_mean_size": 52.6}, "ωB97M-V against r²SCAN+rVV10": {"on_each_member's_sign": {"agree": 1, "disagree": 0, "too_close_to_tell": 1}, "on_each_pair's_order": {"agree": 1, "disagree": 0}, "mean_difference": 0.07, "mean_absolute_difference_as_percent_of_the_mean_size": 37.8, "mean_absolute_difference_in_changes_between_members_as_percent_of_their_mean_size": 42.1}, "RPBE against r²SCAN+rVV10": {"on_each_member's_sign": {"agree": 0, "disagree": 2}, "on_each_pair's_order": {"agree": 0, "disagree": 1}, "mean_difference": 0.335, "mean_absolute_difference_as_percent_of_the_mean_size": 181.1, "mean_absolute_difference_in_changes_between_members_as_percent_of_their_mean_size": 184.2}}}, {"quantity": "the reaction energy, in eV", "methods_and_checks": ["Plane-wave PAW DFT on slabs in the DFT code, with no zero-point terms. A learned potential proposed the structures, r²SCAN+rVV10 converged them, and any other method is a single point on those. For five abstractions of H from silanes and germane by H or Br atoms in the gas, whose measured activation energies are 0.03 to 0.22 eV, r²SCAN+rVV10 and HSE06-D3(BJ) gave no barrier, and CCSD(T) on r²SCAN+rVV10's paths was 67% too low, so all missed our mark. The highest step of one atom's removal didn't predict the measured activation energies of eight whole etches of Si and SiO₂, and missed our mark. Three of those, all by halogens or their atoms, had a stage for which no path to a stable product was found, and the other five were off by 0.8 eV on average (about 80%). RPBE has no dispersion term, so can put a state that dispersion binds, as it does a large adsorbed molecule, far too high. The methods' agreement is therefore also counted without it."], "members": [{"member": "CF₃", "note": "Its own record lists a doubt.", "r²SCAN+rVV10": 1.38, "HSE06-D3(BJ)": 1.43, "rev-vdW-DF2": 1.17, "RPBE": 1.16, "ωB97M-V": 1.34}, {"member": "H", "note": "Its own record lists a doubt.", "r²SCAN+rVV10": 0.98, "HSE06-D3(BJ)": 0.98, "rev-vdW-DF2": 0.6, "RPBE": -0.01, "ωB97M-V": 1.1}], "agreement": {"margin": 0.03, "all methods but RPBE": {"on_each_member's_sign": {"agree": 2, "disagree": 0}, "on_each_pair's_order": {"agree": 1, "disagree": 0}}, "all methods": {"on_each_member's_sign": {"agree": 1, "disagree": 0, "too_close_to_tell": 1}, "on_each_pair's_order": {"agree": 1, "disagree": 0}}, "HSE06-D3(BJ) against r²SCAN+rVV10": {"on_each_member's_sign": {"agree": 2, "disagree": 0}, "on_each_pair's_order": {"agree": 1, "disagree": 0}, "mean_difference": 0.025, "mean_absolute_difference_as_percent_of_the_mean_size": 2.1, "mean_absolute_difference_in_changes_between_members_as_percent_of_their_mean_size": 12.5}, "rev-vdW-DF2 against r²SCAN+rVV10": {"on_each_member's_sign": {"agree": 2, "disagree": 0}, "on_each_pair's_order": {"agree": 1, "disagree": 0}, "mean_difference": -0.295, "mean_absolute_difference_as_percent_of_the_mean_size": 25.0, "mean_absolute_difference_in_changes_between_members_as_percent_of_their_mean_size": 42.5}, "ωB97M-V against r²SCAN+rVV10": {"on_each_member's_sign": {"agree": 2, "disagree": 0}, "on_each_pair's_order": {"agree": 1, "disagree": 0}, "mean_difference": 0.04, "mean_absolute_difference_as_percent_of_the_mean_size": 6.8, "mean_absolute_difference_in_changes_between_members_as_percent_of_their_mean_size": 40.0}, "RPBE against r²SCAN+rVV10": {"on_each_member's_sign": {"agree": 1, "disagree": 0, "too_close_to_tell": 1}, "on_each_pair's_order": {"agree": 1, "disagree": 0}, "mean_difference": -0.605, "mean_absolute_difference_as_percent_of_the_mean_size": 51.3, "mean_absolute_difference_in_changes_between_members_as_percent_of_their_mean_size": 192.5}}}]}